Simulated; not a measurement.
{"formula": "MgPdSn", "space_group": "F-43m", "property": "phonon-limited electrical resistivity", "method": {"name": "Harmonic phonons and their coupling to the electrons by linear response in r²SCAN, without spin–orbit coupling, and then the Boltzmann equation, whose result our own script scales to the converged plasma energy", "program": "dft", "known_error": "In our tests it gave 0.35 to 1.6 times the measured resistivities of 37 compounds, and typically 0.85 times."}, "notes": ["The mesh of phonons stands for a supercell 13 Å wide. The electrons' smearing of 0.4 eV, with which the phonons were calculated, can hide a weak charge-density wave. For the sums over the Fermi surface, the phonons and their coupling were interpolated onto a much denser mesh.", "The wire is a square one along an edge of the cubic cell, whose walls scatter every electron diffusely. Wires in other directions may differ: in our two tests on cubic metals, they gave up to 7% more in NiAl, and about twice as much in ReO₃.", "In our tests on 20 superconductors, λ in r²SCAN was typically 1.5 times the value inferred from experiment."], "caution": "Some of these results are doubtful; see the notes after them.", "structure": {"cell": {"a": 6.3}, "sites": [["Mg", "4a", 0, 0, 0], ["Pd", "4c", 0.25, 0.25, 0.25], ["Sn", "4b", 0.5, 0.5, 0.5]], "relaxed_in": "r²SCAN", "starting_structure": "a calculated one, made by putting other elements into a structure from the Materials Project or the Crystallography Open Database and relaxing it with the learned potential PET-OMat"}, "values": {"resistivity_300K_microohm_cm": 6.7, "resistivity_rise_300K_percent_per_K": 0.35, "resistivity_77K_microohm_cm": 1.2, "resistivity_of_8nm_wire_along_best_of_three_axes_300K_microohm_cm": 18, "current_weighted_mean_free_path_300K_nm": 14, "drude_lifetime_300K_fs": 13, "electronic_thermal_conductivity_by_wiedemann_franz_300K_W_per_m_K": 110, "plasma_energy_eV": 7.6, "root_mean_square_fermi_speed_1e6_m_per_s": 1.05, "states_of_both_spins_at_fermi_level_per_eV_per_atom": 0.42, "electron_phonon_coupling_lambda": 0.34, "transport_electron_phonon_coupling": 0.33, "phonon_energy_below_which_half_of_the_transport_coupling_lies_meV": 14, "phonon_energy_below_which_half_of_the_resistivity_at_77K_lies_meV": 11}, "ground_state": {"method": "r²SCAN", "program": "dft", "energy_above_hull_meV_per_atom": 0, "magnetic_order": "none"}, "notes_on_the_results": {"notes": ["In μΩ cm, the resistivity is 1207 times the transport coupling, λ_tr, over the square of the plasma energy in eV, times 0.97 for how fully 300 K excites the phonons, and times 0.99 for the rest: the current favours the states that scatter least, and the bands change within kT of the Fermi level. The rise with temperature and the value at 77 K are by Ziman's formula, which at 77 K lay 10 to 80% above the full Boltzmann equation in our tests.", "The mean free path isn't scaled to the converged plasma energy, and its convergence with the mesh for the Fermi surface wasn't checked. With an eighth of the points on the mesh for the Fermi surface, the resistivity comes out within 1%, and the wire's differs by under 1%. The full mesh's density of states is within 3% of the converged one. The phonons' own mesh wasn't refined. The phonons were calculated directly at none of the wavevectors that would double the primitive cell, so an instability there could be missed."]}, "run_times": {"this_property": ["r²SCAN single point (3 atoms, 5×5×5 k-mesh): 5 s on 4 vCPUs (Intel Xeon).", "r²SCAN relaxation, 2 runs (3 atoms): 6 s (9×9×9 k-mesh, 3 steps) and 16 s (15×15×15 k-mesh, 2 steps) on 4 vCPUs (Intel Xeon).", "r²SCAN DFPT electron–phonon coupling with its ground state, Boltzmann resistivity and Eliashberg equations (3 atoms, 9×9×9 k-mesh, 3×3×3 q-mesh, 22×22×22 fine k- and q-mesh): 3.7 min on 16 vCPUs (Intel Xeon).", "Together these used 61 vCPU-minutes."]}}